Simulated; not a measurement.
{"formula": "Zn(OH)2", "space_group": "P2_12_12_1", "property": "electronic permittivity and Born charges", "method": {"name": "HSE06 perturbation theory, with the ions held, on the structure from r²SCAN", "program": "dft", "known_error": "In our tests of HSE06 on 19 crystals without moments, the electronic permittivity was typically 2% from the measured one, and at worst 35% too low, but no tested crystal was molecular or hydrogen-bonded."}, "notes": ["The indices and the reflectance, at normal incidence, hold well below the gap and above the vibrations, and the polarisability is by Clausius and Mossotti's relation. A single permittivity is a mean over directions, and the single index and the reflectance follow from the mean electronic permittivity. The principal indices are listed lowest first, and the birefringence is their spread.", "Tensors have x along a and y in the plane of a and b, and a Born tensor is that of the atom at its site's listed position, with a row for each direction of the field. An element's sites are numbered in the structure's order.", "The structure's stability wasn't tested in HSE06.", "The remaining notes are on the crystal's structure and ground state.", "The gap in r²SCAN is typically 20 to 30% too narrow, by our tests."], "values": {"electronic_permittivity": 2.45, "refractive_index": 1.56, "principal_refractive_indices": [1.562, 1.565, 1.567], "birefringence": 0.006, "reflectance_below_the_gap": 0.049, "electronic_polarisability_Å3_per_formula_unit": 4.04, "electronic_permittivity_tensor": [[2.46, 0, 0], [0, 2.45, 0], [0, 0, 2.44]], "born_charges_e": [{"site": "Zn", "mean": 1.94, "tensor": [[1.94, 0.06, 0.05], [-0.11, 1.94, -0.08], [0, -0.13, 1.94]]}, {"site": "O1", "mean": -1.51, "tensor": [[-1.64, -0.05, -0.1], [-0.04, -1.4, 0.14], [-0.18, 0.17, -1.49]]}, {"site": "O2", "mean": -1.52, "tensor": [[-1.51, 0.03, -0.05], [0.12, -1.67, 0.16], [-0.02, 0.17, -1.39]]}, {"site": "H1", "mean": 0.55, "tensor": [[0.9, 0.12, -0.47], [0.03, 0.23, -0.03], [-0.42, -0.07, 0.54]]}, {"site": "H2", "mean": 0.54, "tensor": [[0.32, -0.26, 0.1], [-0.25, 0.9, -0.32], [0.12, -0.38, 0.4]]}]}, "measured": ["Measured: refractive index 1.58 (wülfingite, at 589 nm, greatest principal value).", "Measured: refractive index 1.572 (wülfingite, at 589 nm, least principal value).", "Measured: refractive index 1.5796 (at 589 nm, greatest principal value)."], "structure": {"cell": {"a": 4.921, "b": 5.236, "c": 8.063}, "sites": [["Zn", "4a", 0.0617, 0.1561, 0.1268], ["O", "4a", 0.1349, 0.6107, 0.5821], ["O", "4a", 0.1872, 0.836, 0.2201], ["H", "4a", 0.143, 0.1376, 0.7827], ["H", "4a", 0.1953, 0.4366, 0.6086]], "relaxed_in": "r²SCAN", "starting_structure": "a calculated one from the Materials Project"}, "ground_state": {"method": "r²SCAN", "program": "dft", "energy_above_hull_meV_per_atom": 1, "magnetic_order": "none"}, "run_times": {"this_property": ["HSE06 single point (20 atoms, 18 k-points): 9 s on 16 vCPUs (AMD EPYC).", "HSE06 DFPT permittivity and Born charges with their ground state (20 atoms, 18 k-points, further k-points of its own for the field's response): 27 s on 16 vCPUs (AMD EPYC).", "Together these used 9.6 vCPU-minutes."]}}